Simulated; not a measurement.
{"formula": "Ti4Ni4Si7", "space_group": "I4/mmm", "property": "optical response and colour of a metal", "method": {"name": "r²SCAN", "program": "dft", "known_error": "In our tests on 21 metals, its reflectance near 633 nm missed the measured one by 4 percentage points in the median, but by 19 to 28 in copper, TiN and AuAl₂, and in an earlier test by 38 in VN."}, "notes": ["The spectrum is that of independent particles, without local fields or spin–orbit coupling. The free electrons' damping isn't calculated, but taken as 0.1 eV. The transitions between bands are smeared by 0.1 eV, and their lifetimes, which would smooth peaks and dips, are left out.", "A reflectance is a flat surface's at normal incidence, and the colour is that of its mirror reflection in daylight. They and ε are means over polarisations. The film is free-standing and has that mean ε, and the sunlight is AM1.5G. The sphere is far smaller than the wavelength, and a value for a range is a mean over photon energy.", "The lowest plasmon is taken as the first energy at which ε₁ rises through zero with an ε₂ under 2, or under 5 if that zero is sharp. The strongest peak of energy loss can lie far higher. Over 8 eV ε₁ often grazes zero, so the plasmon can be many eV wide, and another zero could have counted. Its energy hasn't been tested against measurement."], "values": {"unscreened_plasma_energy_of_free_electrons_eV": 2.2, "least_unscreened_plasma_energy_over_polarisations_eV": 1.92, "polarisation_of_plasmon_and_onset": "along c", "lowest_plasmon_eV": 19.5, "interband_onset_eV": null, "reflectance_percent": {"450 nm": 44, "550 nm": 50, "633 nm": 52, "650 nm": 52}, "permittivity_at_633_nm": {"ε1": 2.7, "ε2": 20}, "interband_ε2": {"0.5 eV": 62, "0.75 eV": 45, "1 eV": 32, "1.25 eV": 27, "1.5 eV": 24, "2 eV": 20, "3 eV": 12, "5 eV": 13}, "colour_CIELAB": {"L*": 76, "a*": 0, "b*": 6, "C*": 6}, "sunlight_absorbed_by_an_opaque_piece_percent": 46, "daylight_through_a_10_nm_film_percent": 25, "width_of_hyperbolic_range_eV": 0.0, "absorption_of_a_small_sphere_in_water_um2_per_um3": {"400 to 700 nm": 15, "700 to 1350 nm": 5.2}, "mean_interband_ε2_from_800_to_2500_nm": 36}, "structure": {"cell": {"a": 12.498, "c": 4.915}, "sites": [["Ti", "8h", 0.3654, 0.3654, 0], ["Ti", "8i", 0.1904, 0, 0], ["Ni", "16k", 0.1486, 0.6486, 0.25], ["Si", "4e", 0, 0, 0.2509], ["Si", "8h", 0.2052, 0.2052, 0], ["Si", "8i", 0.4066, 0, 0], ["Si", "8j", 0.2101, 0.5, 0]], "relaxed_in": "r²SCAN", "starting_structure": "a calculated one from the Materials Project"}, "ground_state": {"method": "r²SCAN", "program": "dft", "energy_above_hull_meV_per_atom": 0, "magnetic_order": "none"}, "notes_on_the_results": {"notes": ["The DFT code found the electrons' ground state again for the spectrum, with its own PAW datasets, at the structure that an earlier build had relaxed. The spectrum's ε₁ includes, at each photon energy, the part from the empty bands above those that are summed, and from the atoms' cores where their datasets allow that.", "The free electrons' plasma energy is 2.20 eV (1.9 across c and 2.7 along c). The plasmon is given for light polarised along c, where the crystal conducts best. That polarisation's ε₁ first rises through zero at 1.12 eV, but with an ε₂ of 20 that is too damped to count as a plasmon. The lowest zero that is sharp, or has little loss, is the plasmon at 19.50 eV.", "For light polarised along c, the ε₂ of the transitions between bands is already over 1 at 0.3 eV, the lowest energy that is looked at, so no onset is given. A clear window, in which it stays under 1 just above the plasmon, is looked for only where the plasmon lies under 5 eV.", "At 633 nm, depending on the polarisation, it reflects 54% across c and 48% along c, a contrast of 6 points.", "The absorption of a small sphere of it in water has no strong, clear peak between 0.5 and 5 eV, but rises to 34 μm² per μm³ by 5 eV. The sphere's plasmon needs ε₁ near −3.5 and a small ε₂.", "From 0.45 eV to 1.11 eV, ε₁ is negative for one polarisation and positive for another, and that is the widest of several such stretches. But to count as hyperbolic it has to be larger in size than ε₂ in both, and no such range is 0.05 eV wide. Within that stretch it comes nearest at 0.76 eV, where ε is 7.9 + 47i across c and −20 + 42i along c."]}, "run_times": {"this_property": ["r²SCAN single point with independent-particle optics (30 atoms, 160 k-points, 203 empty bands, k·p interpolation between 80 of the k-points): 49 s on 16 vCPUs (Intel Xeon)."]}}